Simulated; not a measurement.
{"material": "amorphous Hf₅₂Si₂₅Zr₂₃ oxide", "family": "amorphous high-κ oxides", "design": {"base": "Hf", "second": "Si", "second_percent": 25, "third": "Zr", "third_percent": 23, "fourth": null, "fourth_percent": 0, "nitrogen": 0}, "nominal_atomic_percent": {"Hf": 17.33, "O": 66.67, "Si": 8.33, "Zr": 7.67}, "method": "One cell of this glass, which learned potentials quenched from the melt and DFT then relaxed. One cell's values scatter about the glass's. Springs kept the hot anions from pairing. So fast a quench leaves more disorder than a real glass has, and the composition may really crystallise or unmix. VASP then calculated the cells in r²SCAN+rVV10 at one k-point, without spin. A cell counts as relaxed if no force is over 0.15 eV/Å. A learned potential proposes how the ions follow a strain or a field, and directions in which it slides are pinned. That can leave one cell's modulus a fifth too high. The moduli are Voigt's averages, an upper bound. Neighbours are counted within 1.32 times the cation's usual distance to its three nearest anions, and their means are over the cations. The mean bond length averages each kind of bond's median. The formation energy is from the elements' crystals and molecules, whose runs had their own cutoff and k-meshes, with no correction. The electrons' responses are plain r²SCAN's. The spectrum is of independent electrons on a finer mesh, with the empty bands raised by HSE06's shift. Tauc's line is fitted where α is 30,000 to 200,000 per cm, and no gap is given where it ends well below the cells' lowest transitions. The index is at 633 nm, from ε∞ in a finite field, with that spectrum's dispersion.", "check_against_measurements": {"summary": "Against measurements on dense films and bulk glasses of oxides and oxynitrides, this method's mean error, and its root-mean-square error in a change, were: density 1% low and 5% (45 cases); Young's modulus 18% low and 21% (29 cases); index 1% high and 3% (34 cases); dielectric constant κ 3% low and 37% (76 cases); Tauc gap 13% low and 23% (31 cases, and 1 with no value). Over amorphous materials of all sorts, they were 1% high and 2% for 50 bond lengths, and 1% high and 13% for 53 coordination numbers. No formation energy or thermal conductivity was compared.", "properties": {"density": {"bar": "met", "least_change_taken_as_resolved": "12%"}, "Young's modulus": {"bar": "missed, with an error in a change of 21% (23% among films), against a bar of 11% and 64% for predicting no change", "least_change_taken_as_resolved": "26%"}, "refractive index": {"bar": "missed, with an error in a change of 4.1% among films, against a bar of 3.5% and 19% for predicting no change", "least_change_taken_as_resolved": "7%"}, "dielectric constant κ": {"bar": "missed, with an error in a change of 37% (45% among films), against a bar of 15% and 90% for predicting no change", "least_change_taken_as_resolved": "57%"}, "Tauc gap": {"bar": "missed, with an error in a change of 23%, against a bar of 9% and 39% for predicting no change", "least_change_taken_as_resolved": "26%"}, "mean bond length": {"bar": "missed, with an error in a change of 2.7% among films, against a bar of 2% and 22% for predicting no change", "least_change_taken_as_resolved": "4%"}, "mean coordination number": {"bar": "missed, with an error in a change of 13% (15% among films), against a bar of 10% and 69% for predicting no change", "least_change_taken_as_resolved": "17%"}}}, "atoms_in_the_cell": {"Hf": 17, "O": 66, "Si": 9, "Zr": 7}, "density_g_per_cm3": 6.581, "youngs_modulus_gpa": 113.687, "mean_coordination": 5.667, "mean_bond_length_angstrom": 2.023, "formation_energy_ev_per_atom": -3.477, "bulk_modulus_gpa": 94.094, "shear_modulus_gpa": 43.772, "failures": [], "structure_from_the_learned_potential": {"cubic_cell_side_angstrom": 10.826, "positions_angstrom": {"Hf": [[3.597, 3.282, 0.935], [0.719, 1.175, 3.263], [1.225, 3.791, 6.587], [4.058, 4.403, 7.946], [3.117, 6.566, 1.625], [1.152, 9.417, 5.604], [6.468, 2.386, 5.885], [8.275, 7.255, 0.841], [0.847, 6.687, 8.53], [5.991, 8.748, 3.331], [1.789, 4.232, 3.582], [7.766, 8.328, 8.348], [9.892, 6.078, 4.063], [9.695, 1.776, 5.678], [6.836, 5.631, 5.388], [5.606, 5.761, 10.545], [7.561, 10.402, 0.39]], "O": [[6.038, 9.66, 5.234], [2.169, 4.653, 1.434], [2.377, 2.455, 2.754], [7.74, 10.307, 9.092], [8.911, 0.827, 0.973], [1.723, 0.078, 1.424], [6.303, 7.052, 4.196], [2.439, 8.362, 4.473], [0.21, 2.018, 7.237], [4.151, 7.056, 0.112], [4.217, 4.089, 9.962], [1.267, 7.762, 6.788], [2.929, 5.924, 3.6], [6.807, 6.099, 1.471], [9.554, 3.514, 10.119], [9.302, 7.598, 2.655], [5.856, 0.757, 7.55], [7.001, 0.74, 2.538], [8.873, 5.942, 5.94], [2.826, 4.121, 5.417], [6.913, 4.152, 10.376], [10.537, 9.96, 2.57], [3.892, 8.112, 6.777], [2.283, 10.608, 6.843], [7.738, 2.173, 8.697], [5.101, 2.417, 2.042], [6.806, 6.975, 7.048], [8.373, 9.182, 6.655], [5.336, 1.439, 4.544], [8.29, 3.204, 5.782], [4.736, 5.946, 6.227], [8.209, 9.505, 4.024], [4.266, 8.041, 2.626], [0.581, 0.346, 10.04], [2.061, 10.783, 4.109], [1.759, 8.171, 1.56], [10.81, 4.887, 2.714], [0.969, 8.318, 9.68], [2.327, 2.141, 10.506], [10.59, 0.022, 5.174], [9.716, 6.068, 0.44], [5.681, 8.723, 8.203], [7.877, 0.73, 5.763], [8.121, 4.697, 8.184], [0.552, 2.748, 4.741], [6.985, 8.906, 1.582], [0.248, 2.214, 1.333], [10.479, 8.162, 4.657], [7.967, 3.13, 1.966], [9.193, 9.011, 0.057], [9.501, 7.039, 8.283], [3.52, 0.058, 8.962], [2.335, 5.534, 7.501], [4.899, 6.184, 8.633], [7.144, 7.202, 9.962], [0.745, 5.453, 5.133], [8.095, 5.276, 3.697], [4.706, 4.906, 1.564], [9.446, 1.585, 3.504], [10.678, 4.947, 7.611], [2.634, 2.84, 7.818], [6.02, 3.99, 4.474], [4.676, 10.538, 2.69], [5.614, 3.542, 7.192], [6.17, 0.795, 10.384], [1.159, 5.402, 10.012]], "Si": [[8.097, 3.618, 9.439], [9.22, 5.616, 7.487], [6.796, 0.87, 8.89], [1.185, 1.286, 0.425], [5.177, 7.222, 7.384], [7.616, 9.975, 5.51], [9.673, 8.965, 3.495], [5.43, 1.134, 2.984], [8.407, 1.64, 2.275]], "Zr": [[0.38, 9.294, 0.374], [6.567, 4.373, 2.536], [2.744, 6.53, 5.593], [2.827, 9.508, 2.775], [0.017, 4.492, 0.512], [1.873, 1.074, 8.405], [4.34, 10.096, 7.413]]}}, "structure_relaxed_by_dft": {"cubic_cell_side_angstrom": 10.792, "positions_angstrom": {"Hf": [[3.602, 3.267, 0.898], [0.721, 1.172, 3.264], [1.221, 3.775, 6.57], [4.052, 4.392, 7.889], [3.09, 6.53, 1.594], [1.152, 9.387, 5.582], [6.437, 2.365, 5.858], [8.238, 7.235, 0.834], [0.858, 6.675, 8.502], [5.96, 8.684, 3.333], [1.8, 4.204, 3.575], [7.755, 8.32, 8.341], [9.866, 6.053, 4.064], [9.654, 1.773, 5.668], [6.83, 5.561, 5.398], [5.584, 5.758, 10.494], [7.514, 10.378, 0.403]], "O": [[6.003, 9.609, 5.239], [2.159, 4.608, 1.428], [2.381, 2.424, 2.751], [7.689, 10.297, 9.06], [8.896, 0.811, 0.97], [1.718, 0.073, 1.402], [6.292, 6.996, 4.195], [2.42, 8.321, 4.441], [0.21, 2.014, 7.221], [4.132, 7.055, 0.088], [4.218, 4.07, 9.905], [1.272, 7.746, 6.774], [2.908, 5.903, 3.575], [6.763, 6.109, 1.481], [9.543, 3.506, 10.099], [9.271, 7.566, 2.641], [5.824, 0.792, 7.519], [6.985, 0.751, 2.54], [8.864, 5.914, 5.936], [2.838, 4.108, 5.411], [6.893, 4.129, 10.404], [10.499, 9.93, 2.561], [3.887, 8.086, 6.731], [2.29, 10.579, 6.81], [7.716, 2.179, 8.686], [5.089, 2.402, 2.02], [6.804, 6.956, 7.018], [8.365, 9.149, 6.636], [5.288, 1.412, 4.537], [8.257, 3.212, 5.776], [4.726, 5.916, 6.195], [8.168, 9.469, 4.008], [4.242, 7.989, 2.602], [0.556, 0.351, 10.001], [2.05, 10.735, 4.093], [1.73, 8.128, 1.545], [10.79, 4.882, 2.709], [0.956, 8.32, 9.632], [2.291, 2.15, 10.456], [10.551, 0.022, 5.169], [9.693, 6.058, 0.438], [5.673, 8.705, 8.166], [7.841, 0.725, 5.737], [8.085, 4.706, 8.197], [0.551, 2.748, 4.734], [6.957, 8.875, 1.587], [0.239, 2.21, 1.352], [10.445, 8.131, 4.651], [7.983, 3.136, 1.956], [9.127, 8.986, 0.018], [9.483, 7.03, 8.273], [3.515, 0.052, 8.943], [2.326, 5.511, 7.478], [4.884, 6.169, 8.592], [7.113, 7.165, 9.919], [0.753, 5.43, 5.132], [8.076, 5.248, 3.691], [4.673, 4.898, 1.542], [9.418, 1.579, 3.51], [10.651, 4.925, 7.614], [2.647, 2.823, 7.785], [6.008, 3.943, 4.431], [4.664, 10.49, 2.674], [5.661, 3.591, 7.15], [6.121, 0.816, 10.366], [1.193, 5.423, 10.01]], "Si": [[8.073, 3.615, 9.444], [9.196, 5.603, 7.491], [6.751, 0.894, 8.871], [1.163, 1.287, 0.422], [5.177, 7.205, 7.345], [7.585, 9.931, 5.498], [9.636, 8.931, 3.487], [5.403, 1.123, 2.973], [8.396, 1.639, 2.267]], "Zr": [[0.355, 9.273, 0.367], [6.55, 4.36, 2.503], [2.737, 6.506, 5.567], [2.815, 9.463, 2.749], [0.038, 4.485, 0.529], [1.868, 1.072, 8.382], [4.324, 10.066, 7.368]]}}, "run_times": ["melt and quench on the learned potential PET-MAD-S 1.6 (with VASP's single points, to correct its pressure), 6 runs (99 to 102 atoms): 7,285 to 7,891 s each on 4 vCPUs (AMD EPYC).", "r²SCAN+rVV10 relaxation in VASP, 6 runs (99 to 102 atoms): 333 to 674 s each on 16 vCPUs (AMD EPYC).", "r²SCAN response to a field in VASP, 4 runs (99 to 102 atoms): 1,675 to 2,453 s each on 16 vCPUs (AMD EPYC).", "r²SCAN+rVV10 force constants in VASP, 4 runs (99 to 102 atoms): 459 to 985 s each on 16 vCPUs (AMD EPYC, Intel Xeon).", "r²SCAN+rVV10 elastic constants in VASP, 6 runs (99 to 102 atoms): 785 to 1,317 s each on 16 vCPUs (AMD EPYC, Intel Xeon).", "HSE06 levels in VASP, 4 runs (99 to 102 atoms): 171 to 337 s each on 16 vCPUs (AMD EPYC, Intel Xeon).", "r²SCAN optical spectrum in VASP, 4 runs (99 to 102 atoms): 677 to 1,122 s each on 16 vCPUs (AMD EPYC, Intel Xeon)."]}